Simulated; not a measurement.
{"formula": "Sr2TiO4", "space_group": "I4/mmm", "property": "dielectric response", "method": {"name": "r²SCAN perturbation theory, at 0 K", "program": "dft", "known_error": "In our tests against measurements, in r²SCAN, electronic permittivities under 5, in transition metals' compounds, were typically 10% off (4 crystals), and static ones over 40 were from 6 to 130% too high, the largest worst (8, mostly measured at room temperature)."}, "notes": ["The indices and the reflectance, at normal incidence, hold well below the gap and above the vibrations, and the polarisability is by Clausius and Mossotti's relation. A single permittivity is a mean over directions, and the single index and the reflectance follow from the mean electronic permittivity. The principal indices are listed lowest first, and the birefringence is their spread.", "Tensors have x along a and y in the plane of a and b, and a Born tensor is that of the atom at its site's listed position, with a row for each direction of the field. An element's sites are numbered in the structure's order.", "The listed frequencies are harmonic, at Γ and transverse, with each degenerate set given once. Stability away from Γ wasn't calculated.", "The remaining notes are on the crystal's structure and ground state.", "The gap in r²SCAN is typically 20 to 30% too narrow, by our tests."], "caution": "The crystal's structure or ground state is in some doubt; see the notes after the results.", "values": {"static_permittivity": 59.7, "electronic_permittivity": 4.55, "ionic_permittivity": 55.1, "refractive_index": 2.13, "principal_refractive_indices": [2.097, 2.15, 2.15], "birefringence": 0.053, "reflectance_below_the_gap": 0.131, "electronic_polarisability_Å3_per_formula_unit": 12.3, "static_permittivity_tensor": [[80.1, 0, 0], [0, 80.1, 0], [0, 0, 18.8]], "electronic_permittivity_tensor": [[4.62, 0, 0], [0, 4.62, 0], [0, 0, 4.4]], "born_charges_e": [{"site": "Sr", "mean": 2.46, "tensor": [[2.36, 0, 0], [0, 2.36, 0], [0, 0, 2.68]]}, {"site": "Ti", "mean": 6.28, "tensor": [[6.85, 0, 0], [0, 6.85, 0], [0, 0, 5.13]]}, {"site": "O1", "mean": -2.99, "tensor": [[-2.0, 0, 0], [0, -5.44, 0], [0, 0, -1.52]]}, {"site": "O2", "mean": -2.61, "tensor": [[-2.06, 0, 0], [0, -2.06, 0], [0, 0, -3.72]]}], "infrared_active_frequencies_cm-1": [135, 188, 215, 242, 349, 490, 546], "permittivity_that_each_adds": [41.5, 6.89, 1.51, 1.18, 3.25, 0.03, 0.74], "other_optical_frequencies_cm-1": [117, 204, 279, 312, 564], "highest_polar_longitudinal_frequency_cm-1": 727}, "measured": ["The measured static permittivity is 39.41, by microwave dielectric resonance, on a polycrystal (Yang et al., Materials, 2023).", "A static permittivity can change greatly with temperature where a phonon is soft.", "Measured: electronic permittivity 4.5 (powder, infrared reflectivity fit).", "Measured: highest zone-centre phonon 578 cm⁻¹ (powder, Raman).", "Measured: static permittivity 37.4 (Ruddlesden-Popper n=1, ceramic, 300 K, dielectric measurement).", "Measured: static permittivity 42 (polycrystal, microwave dielectric measurement).", "Measured: static permittivity 37 (ceramic, microwave frequency)."], "structure": {"cell": {"a": 3.889, "c": 12.586}, "sites": [["Sr", "4e", 0, 0, 0.3547], ["Ti", "2a", 0, 0, 0], ["O", "4c", 0, 0.5, 0], ["O", "4e", 0, 0, 0.1578]], "relaxed_in": "r²SCAN", "starting_structure": "a measured one from the Crystallography Open Database"}, "ground_state": {"method": "r²SCAN", "program": "dft", "energy_above_hull_meV_per_atom": 0, "magnetic_order": "none"}, "notes_on_the_results": {"notes": ["Of the 55.1 that the ions add to the mean permittivity, 41.5 comes from the vibration at 135 cm⁻¹ (kinetic energy 78% O and 19% Sr) and 6.89 from that at 188 cm⁻¹ (81% Ti and 18% Sr). The polar vibrations' mean frequency, weighted by what each adds and taken over inverse squares, is 147 cm⁻¹.", "The lowest optical vibration's kinetic energy is 99% Sr, and the highest one's 99% O.", "The structure's symmetry forbids piezoelectricity.", "The remaining notes are on the crystal's structure and ground state.", "Learned potentials relaxed some other structures of this formula and put them higher, and DFT didn't calculate them, so one may still be lower."]}, "run_times": {"this_property": ["r²SCAN DFPT Γ-point phonons, permittivity and Born charges with their ground state (7 atoms, 147 k-points, 256-point k-mesh for the field's response in a reduced basis): 11 min on 4 vCPUs (Intel Xeon)."]}}